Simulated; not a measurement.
{"formula": "Li3SmSb2", "space_group": "P-3m1", "property": "shifts of the vibrations at Γ with pressure", "method": {"name": "harmonic modes at Γ, from force constants by perturbation theory in r²SCAN, in cells with 2% less and more volume, with the shape and atoms relaxed", "program": "Our DFT code, with our own scripts for the modes and their slopes", "known_error": "In our only test on a metal, Sb, the slope was nearly twice the measured one, while in 14 insulators without moments, half of 62 measured slopes, all under 10 cm⁻¹ per GPa, were met within 0.4."}, "notes": ["A Grüneisen parameter is −d ln ν/d ln V, and a slope is that times the frequency over the bulk modulus, both at zero pressure and 0 K.", "In our tests, two codes' Grüneisen parameters differed by up to 0.15 for lines above 170 cm⁻¹, and mostly by up to 0.4 for those from 90 to 150, and none under 90 was compared. For a line near 90 cm⁻¹ that pressure softens fast, they were −5.9 and −4.4.", "In our tests on 20 non-magnetic metals in r²SCAN, 1.5 times the k-points along each axis changed the highest line's Grüneisen parameter by 3% or less in 18, and by 10 and 14% in the other two.", "The k-points can move a metal's low modes far: in our tests a denser mesh raised one by half in one metal, and made a large imaginary one real in another.", "Our tests of these vibrations against measurement had no crystal with a partly filled 4f shell in the core.", "The values leave out spin–orbit coupling.", "The remaining notes are on the crystal's structure and ground state.", "Sm is calculated as trivalent, with its 4f electrons held in the core, so their moment and levels are left out. Its PAW file is pslibrary's, regenerated with an added f projector that was set by agreement with VASP.", "The ground state's values with spin–orbit coupling are our DFT code's without it, plus the changes that VASP finds in r²SCAN, since our DFT code can't add it with our PAW files that hold 4f electrons in the core."], "caution": "Some of these results are doubtful; see the notes after them.", "structure": {"cell": {"a": 4.567, "c": 7.279}, "sites": [["Li", "1a", 0, 0, 0], ["Li", "2d", "1/3", "2/3", 0.1463], ["Sm", "1b", 0, 0, 0.5], ["Sb", "2d", "1/3", "2/3", 0.7526]], "relaxed_in": "r²SCAN", "starting_structure": "a calculated one from the Materials Project"}, "values": {"highest_mode_slope_cm-1_per_GPa": 10.9, "highest_mode_gruneisen_parameter": 1.28, "least_gruneisen_parameter_of_modes_from_50_cm-1": 1.0, "modes": [{"frequency_cm-1": 94, "symmetry": "Eg", "allowed_in": "Raman", "gruneisen_parameter": 1.1, "slope_cm-1_per_GPa": 2.2, "kinetic_energy_and_motion": "Sb 97%"}, {"frequency_cm-1": 98, "symmetry": "Eu", "allowed_in": "infrared", "gruneisen_parameter": 2.1, "slope_cm-1_per_GPa": 4.4, "kinetic_energy_and_motion": "Sm 64%, Sb 33%"}, {"frequency_cm-1": 113, "symmetry": "A2u", "allowed_in": "infrared", "gruneisen_parameter": 2.4, "slope_cm-1_per_GPa": 6.0, "kinetic_energy_and_motion": "Sm 53%, Sb 39%"}, {"frequency_cm-1": 124, "symmetry": "A1g", "allowed_in": "Raman", "gruneisen_parameter": 1.0, "slope_cm-1_per_GPa": 2.8, "kinetic_energy_and_motion": "Sb 100%"}, {"frequency_cm-1": 203, "symmetry": "Eu", "allowed_in": "infrared", "gruneisen_parameter": 2.28, "slope_cm-1_per_GPa": 10.1, "kinetic_energy_and_motion": "Li 94%; stretches Li–Sb"}, {"frequency_cm-1": 241, "symmetry": "A2u", "allowed_in": "infrared", "gruneisen_parameter": 1.84, "slope_cm-1_per_GPa": 9.7, "kinetic_energy_and_motion": "Li 92%; stretches Li–Sb"}, {"frequency_cm-1": 279, "symmetry": "A1g", "allowed_in": "Raman", "gruneisen_parameter": 1.78, "slope_cm-1_per_GPa": 11.0, "kinetic_energy_and_motion": "Li 100%; stretches Li–Sb"}, {"frequency_cm-1": 293, "symmetry": "A2u", "allowed_in": "infrared", "gruneisen_parameter": 1.59, "slope_cm-1_per_GPa": 10.2, "kinetic_energy_and_motion": "Li 95%; stretches Li–Sb"}, {"frequency_cm-1": 370, "symmetry": "Eg", "allowed_in": "Raman", "gruneisen_parameter": 1.37, "slope_cm-1_per_GPa": 11.1, "kinetic_energy_and_motion": "Li 97%; stretches Li–Sb"}, {"frequency_cm-1": 387, "symmetry": "Eu", "allowed_in": "infrared", "gruneisen_parameter": 1.28, "slope_cm-1_per_GPa": 10.9, "kinetic_energy_and_motion": "Li 98%; stretches Li–Sb"}], "bulk_modulus_GPa": 45, "percent_change_of_axes_for_1_percent_of_volume": {"a": 0.32, "c": 0.35}}, "ground_state": {"method": "r²SCAN", "program": "our DFT code", "energy_above_hull_meV_per_atom": 0, "magnetic_order_without_4f_moments": "none"}, "notes_on_the_results": {"notes": ["If it's really a metal, free electrons largely hide the infrared lines.", "A separate calculation of its harmonic spectrum, by frozen waves, found no imaginary mode at its own wavevectors.", "The remaining notes are on the crystal's structure and ground state.", "The ground state's bands, in r²SCAN, touch or overlap only slightly, and that functional can close a real gap."]}, "run_times": {"this_property": ["Our DFT code, r²SCAN relaxation in a fixed cell, 5 runs (6 atoms, 847 k-points): from 8 s (2 steps) to 10 s (1 step) on 16 vCPUs (Intel Xeon), summing to 44 s.", "Our DFT code, r²SCAN DFPT Γ-point phonons with their ground state, 3 runs (6 atoms, 847 k-points): 2.1 to 3.6 min each on 16 vCPUs (Intel Xeon), summing to 8.6 min.", "Together these used 2.5 vCPU-hours."]}}